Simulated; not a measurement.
{"formula": "FeSe", "space_group": "P4/nmm", "property": "sound speeds, the Debye temperature, and rough estimates of the thermal conductivity", "method": {"name": "Christoffel's equation for sound, starting from the crystal as relaxed in revTPSS", "program": "VASP 6.6.1", "run_in": "revTPSS", "by_quantity": ["Debye temperature, longitudinal speed of sound, transverse speed of sound: revTPSS, from the elastic constants"], "in_general": "The elastic constants, from strained cells in the ground state's own method, give the speeds and the Debye temperature. Cahill's model gives the conductivity of a glass, and Slack's formula a rough one for the crystal, with no scattering calculated and the anharmonicity guessed from Poisson's ratio. In our test on 51 measured crystals, with r²SCAN's elastic constants, Slack's was typically off by a factor of 2.6, either way. The ground state's own program gives the stresses. Our own scripts fit the elastic constants to them, and apply the published formulas.", "caveats": ["revTPSS has no long-range dispersion forces, so any speed that rests on contacts between neutral layers, chains or molecules is unsure.", "The ground state's runs didn't search the filling of the open d or f shell, so a state of lower energy, perhaps with a gap, may have been missed."]}, "notes": ["revTPSS has no long-range dispersion forces, so any speed that rests on contacts between neutral layers, chains or molecules is unsure."], "structure": {"origin_choice": 2, "cell": {"a": 3.63, "c": 5.861}, "sites": [["Fe", "2a", 0.75, 0.25, 0], ["Se", "2c", 0.25, 0.25, 0.2578]], "relaxed_in": "revTPSS", "starting_structure": "a measured one from the Crystallography Open Database"}, "values": {"longitudinal_sound_speed_of_a_polycrystal_in_km/s": 2.87, "shear_sound_speed_of_a_polycrystal_in_km/s": 1.84, "Debye_mean_of_the_sound_speeds_in_km/s": 1.72, "highest_sound_speed_in_any_direction_in_km/s": 4.5, "lowest_sound_speed_in_any_direction_in_km/s": 1.24, "acoustic_impedance_of_a_polycrystal_in_MRayl": 16.6, "Debye_temperature_from_the_elastic_constants_in_K": 191, "least_lattice_thermal_conductivity_at_300_K_by_Cahill's_model_in_W/(m_K)": 0.49, "lattice_thermal_conductivity_at_300_K_by_Slack's_formula_in_W/(m_K)": null}, "notes_on_the_results": {"notes": ["Sound, from the elastic constants by VASP's revTPSS: in a polycrystal 2.87 km/s lengthwise and 1.84 in shear, from a bulk modulus of 21.6 GPa, a shear modulus of 19.7 GPa and a density of 5.80 g/cm³. Its acoustic impedance is 16.6 MRayl.", "The three waves' speeds in km/s are 3.96, 3.17 and 1.24 along a; 1.62, 1.24 and 1.24 along c. Over all directions they range from 1.24 to 4.50.", "Debye temperature: 191 K, from a mean speed of 1.72 km/s, which is over the single crystal's directions and weights the slowest waves most.", "Cahill's model gives 0.49 W/(m K) at 300 K for the conductivity that its lattice would have as a glass, which is roughly the least that it could have.", "In revTPSS it is a metal, whose electrons carry and scatter heat, so Slack's estimate is left out."]}, "run_times": {"this_calculation": ["The learned potential PET-OMat, finite-difference Hessian to precondition DFT's relaxation, 9 runs (16 atoms): 9 to 11 s each on 4 vCPUs, summing to 92 s.", "VASP, revTPSS relaxation in a fixed cell for the elastic constants, 9 runs (16 atoms, 9×9×9 k-mesh, spin-polarised): from 2.1 h (4 steps) to 7.5 h (7 steps) on 32 vCPUs, summing to 39 h.", "Together these used 1255 vCPU-hours."]}}